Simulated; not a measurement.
{"formula": "C9H6BrNO", "space_group": "C2/c", "property": "orbital make-up of the electronic states", "method": {"name": "r²SCAN+rVV10, with Löwdin's projections of the states", "program": "our DFT code", "known_error": "In our tests on 61 crystals, our DFT code and VASP agreed within 0.05 eV on a centre and 1 point on a share nine times in ten, but another choice of orbitals often changes a share by 10 to 60% of itself, and typically moves a centre by 0.1 eV, or by 0.3 for an early metal's d and 0.7 for a metal's p."}, "notes": ["Our DFT code projects the states on free atoms' orbitals, made orthogonal by Löwdin's method, and our own script averages over energy, so counts and shares are approximate.", "A shell's centre is the mean energy of the middle 80% of its filled states, over all its element's atoms, and its marks are the means around their 10% and 90% points. Its count includes its share of the bonds, so a formally empty shell has one too.", "Energies are from the valence-band top, and states are counted down to −12 eV. A shell may have gaps between its marks, so its centre is a mean and needn't be a level. Weight in a distant band can pull a mark far out, and the centre too.", "The shares of the highest filled and the lowest empty state are means over any states that are degenerate with them. Those within 0.3 eV can differ, since a flatter band nearby can outweigh that state.", "The rest of the states lies in shells that aren't named, such as most elements' outer s, or in no orbital, as between the atoms.", "These states are calculated without spin–orbit coupling, which would split Br 4p.", "The remaining notes are on the crystal's structure and ground state.", "In a crystal of molecules, the gap in r²SCAN+rVV10 was typically 35 to 45% narrower than by G₀W₀ in our tests."], "caution": "Some of these results are doubtful; see the notes after them.", "values": {"filled_shells": {"C 2p": {"electrons_per_atom": 2.7, "centre_eV": -5.41, "lower_mark_eV": -10.1, "upper_mark_eV": -1.3}, "H 1s": {"electrons_per_atom": 0.7, "centre_eV": -6.58, "lower_mark_eV": -10.7, "upper_mark_eV": -3.8}, "O 2p": {"electrons_per_atom": 4.7, "centre_eV": -4.97, "lower_mark_eV": -9.7, "upper_mark_eV": -1.4}, "N 2p": {"electrons_per_atom": 3.6, "centre_eV": -4.42, "lower_mark_eV": -10.0, "upper_mark_eV": -1.5}, "Br 4p": {"electrons_per_atom": 5.0, "centre_eV": -2.77, "lower_mark_eV": -5.9, "upper_mark_eV": -1.3}}, "shares_within_0.3_eV_of_the_valence_band_top_percent": {"C 2p": 66, "O 2p": 17, "Br 4p": 10, "N 2p": 5, "the rest": 2}, "shares_within_0.3_eV_of_the_conduction_band_bottom_percent": {"C 2p": 74, "N 2p": 18, "O 2p": 3, "Br 4p": 1, "the rest": 4}, "shares_of_the_highest_filled_state_percent": {"C 2p": 72, "O 2p": 17, "Br 4p": 5, "N 2p": 4, "the rest": 1}, "shares_of_the_lowest_empty_state_percent": {"C 2p": 73, "N 2p": 18, "O 2p": 3, "Br 4p": 1, "the rest": 5}}, "structure": {"cell": {"a": 25.694, "b": 3.899, "c": 16.315, "beta": 112.22}, "sites": [["C", "8f", 0.0333, 0.0772, 0.1196], ["C", "8f", 0.0782, 0.1816, 0.0962], ["C", "8f", 0.093, 0.1625, 0.7504], ["C", "8f", 0.0997, 0.3364, 0.8308], ["C", "8f", 0.132, 0.1051, 0.1527], ["C", "8f", 0.1413, 0.0735, 0.732], ["C", "8f", 0.1538, 0.4251, 0.8862], ["C", "8f", 0.1954, 0.1653, 0.7921], ["C", "8f", 0.2013, 0.3411, 0.868], ["H", "8f", 0.0099, 0.1305, 0.4235], ["H", "8f", 0.0209, 0.2817, 0.8189], ["H", "8f", 0.0703, 0.3174, 0.0347], ["H", "8f", 0.1677, 0.1809, 0.1367], ["H", "8f", 0.232, 0.0907, 0.7783], ["H", "8f", 0.2424, 0.4124, 0.9154], ["O", "8f", 0.0564, 0.4143, 0.8528], ["N", "8f", 0.0402, 0.0882, 0.6936], ["Br", "8f", 0.1632, 0.3495, 0.4936]], "relaxed_in": "r²SCAN+rVV10", "starting_structure": "a measured one from the Crystallography Open Database"}, "ground_state": {"method": "r²SCAN+rVV10", "program": "our DFT code", "energy_above_hull_meV_per_atom": 292, "magnetic_order": "none"}, "notes_on_the_results": {"notes": ["What a shell has below the lowest energy that is counted, as in the 2s bands of N, O and F, is left out, so its count can be short. That limit may run through a band here, so the marks and centres of C 2p, H 1s and N 2p may depend on it.", "The remaining notes are on the crystal's structure and ground state.", "Its volume ends 6% smaller than in the measured structure from which it began. The calculation leaves out thermal and zero-point expansion."]}, "run_times": {"this_property": ["Our DFT code, r²SCAN+rVV10 single point with density of states (72 atoms, 147 k-points, 900-point k-mesh for the density of states): 9.5 min on 16 vCPUs (Intel Xeon)."]}}